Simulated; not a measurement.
{"formula": "La4FeSb2S10", "space_group": "Pbcm", "property": "a calculation that gave no result", "of": "the band gap in LAK, TASK, mTASK or HLE17, semilocal stand-ins for a hybrid", "method": {"name": "a meta-GGA made for gaps, starting from the crystal as relaxed in HSE06", "program": "VASP 6.6.1", "settings": {"functional": "HLE17"}, "in_general": "Each meta-GGA is self-consistent on the ground state's structure and magnetic order, without spin–orbit coupling. Against measured gaps, our mean signed errors for s–p semiconductors and for insulators over 4.5 eV were: TASK +0.1 and −0.5 eV, mTASK +0.4 and +0.5, LAK −0.2 and −2.4, HLE17 −0.3 and −1.7, and r²SCAN −0.6 and −2.5. All were low for oxides with empty d shells, and TASK averaged −0.7 in oxides and fluorides. VASP gives the levels, and our own scripts find the band edges. Any check in GPAW calls Libxc through a wrapper of our own for LAK and HLE17, and makes some of its PAW files afresh."}, "notes": ["Its times may leave out other runs that it had begun."], "structure": {"cell": {"a": 15.04, "b": 7.639, "c": 13.383}, "sites": [["La", "4c", 0.1235, 0.25, 0], ["La", "4c", 0.6263, 0.25, 0], ["La", "4d", 0.1902, 0.621, 0.25], ["La", "4d", 0.4371, 0.3767, 0.25], ["Fe", "4c", 0.3765, 0.25, 0], ["Sb", "4d", 0.0371, 0.9573, 0.25], ["Sb", "4d", 0.285, 0.0471, 0.25], ["S", "4d", 0.1256, 0.2364, 0.25], ["S", "4d", 0.3734, 0.7619, 0.25], ["S", "8e", 0.0438, 0.5743, 0.1055], ["S", "8e", 0.2092, 0.5848, 0.6058], ["S", "8e", 0.2903, 0.0741, 0.6024], ["S", "8e", 0.4656, 0.0864, 0.1054]], "relaxed_in": "HSE06", "starting_structure": "a measured one from the Crystallography Open Database"}, "notes_on_the_results": {"notes": ["It was stopped before it finished."]}, "run_times": {"this_calculation": ["VASP, HLE17 ground state and band-edge search, including its r²SCAN start, unfinished (68 atoms, 12 k-points, spin-polarised): 13 h on 60 vCPUs (AMD EPYC)."]}}